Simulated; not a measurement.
{"formula": "Hg3AsS4Cl", "space_group": "P6_3mc", "property": "surface energy and band edges", "of": {"face": "(0 0 0 1)", "terminations": ["half a plane of Cl, with 3 S at 1.61 Å beneath it as cut", "half a plane of Cl, with S at 0.71 Å beneath it as cut"]}, "method": {"name": "r²SCAN on a slab", "program": "dft"}, "notes": ["The cut leaves half of one plane on each side, and a face that ends in a whole plane can have very different values.", "The cut breaks 3.1 Hg–Cl (2.95 Å) bonds per nm², besides 3.1 Hg–Cl (3.41 Å) contacts, for the two new faces together.", "The slab's two sides differ, so its energy and stress are their means, and any pair of numbers is in the order of the terminations.", "The slab is bare and stoichiometric. A learned potential (PET-OMat) chose its cut.", "The values leave out spin–orbit coupling.", "The remaining notes are on the crystal's structure and ground state.", "The gap in r²SCAN is typically 20 to 30% too narrow, by our tests."], "caution": "Some of these results are doubtful; see the notes after them.", "values": {"mean_surface_energy_J_per_m2": null, "ionisation_energy_eV": null, "electron_affinity_eV": null}, "structure": {"cell": {"a": 7.511, "c": 9.263}, "sites": [["Hg", "6c", 0.4967, 0.5033, 0], ["As", "2a", 0, 0, 0.0166], ["S", "2b", "1/3", "2/3", 0.1349], ["S", "6c", 0.1487, 0.8513, 0.3853], ["Cl", "2b", "1/3", "2/3", 0.7115]], "relaxed_in": "r²SCAN", "starting_structure": "a measured one from the Crystallography Open Database", "slab": {"atoms": 108, "thickness_A": 27.8, "surface_cell": {"a": 7.51, "b": 13.01, "gamma": 90.0}}}, "ground_state": {"method": "r²SCAN", "program": "dft", "energy_above_hull_meV_per_atom": 11, "magnetic_order": "none"}, "notes_on_the_results": {"notes": ["As cut, the slab has an electric field inside, from a polar cut or from charge that passes between its sides, and it wasn't relaxed. Another termination of this face needn't have one. Such a field tilts a slab's levels, and makes its energy depend on its thickness. So its figures are unreliable, and none is given as a value.", "The remaining notes are on the crystal's structure and ground state.", "Its volume ends 5% larger than in the measured structure from which it began, which is beyond the usual error."], "on_the_method": {"known_error": "None applies, since it gives no value."}}, "run_times": {"this_property": ["The learned potential PET-OMat, first guess at the structure, which DFT may not use (18 atoms): 11 s on 4 vCPUs (AMD EPYC).", "The learned potential PET-OMat, screening and relaxations of candidate slabs (at most 128 atoms, 12 faces): 6.1 min on 16 vCPUs (Intel Xeon).", "r²SCAN single point, 6 runs: from 13 s (54 atoms, 9 k-points, cell with vacuum) to 17 min (108 atoms, 40 k-points, cell with vacuum) on 16 vCPUs, summing to 24 min.", "r²SCAN single point, 2 runs: 22 s (18 atoms, 3×3×3 k-mesh) and 71 s (36 atoms, 18 k-points) on 4 vCPUs (Intel Xeon).", "r²SCAN single point with band energies (18 atoms, 3×3×3 k-mesh, bands at 1 k-point): 15 s on 4 vCPUs (Intel Xeon).", "HSE06 single point with band energies (18 atoms, 3×3×3 k-mesh, bands at 2 k-points): 27 s on 16 vCPUs (AMD EPYC).", "Together these used 8.2 vCPU-hours.", "These runs were for 2 cuts of its faces together."]}}